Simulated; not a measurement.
{"formula": "Pt8B2P", "space_group": "C2/m", "property": "Bader charges", "method": {"name": "r²SCAN, with Bader's analysis of the density", "program": "our DFT code", "known_error": "In our tests on over 100 crystals, our DFT code's and VASP's mean charges of an element differed by 0.01 e in the median, and by about 0.3 e at most, in perchlorates, where our DFT code's match a calculation with all the electrons."}, "notes": ["Sites are numbered by element in the order of the structure's list, and are given only where an element's atoms differ by 0.05 e or more.", "A Bader charge is not an oxidation state: in a salt it's usually smaller, and in an alloy it also counts how the atoms share the space.", "Our own script averages the atoms' charges, and gives any maximum of the density on a bond between two like atoms of a non-metal or metalloid to those atoms.", "Electrons between the atoms, as in an electride, count as an atom's unless the density has a maximum there.", "The values leave out spin–orbit coupling."], "values": {"mean_charges_e": {"Pt": -0.18, "B": 0.5, "P": 0.44}, "charges_of_unlike_sites_e": {"Pt1": -0.14, "Pt2": -0.2, "Pt3": -0.19, "Pt4": -0.19}, "mean_basin_volumes_Å3": {"Pt": 16.8, "B": 5.7, "P": 10.8}}, "structure": {"cell": {"a": 15.997, "b": 3.501, "c": 5.644, "beta": 97.56}, "sites": [["Pt", "4i", 0.0738, 0, 0.6714], ["Pt", "4i", 0.1955, 0, 0.3746], ["Pt", "4i", 0.3131, 0, 0.0664], ["Pt", "4i", 0.436, 0, 0.7689], ["B", "4i", 0.3435, 0, 0.4331], ["P", "2a", 0, 0, 0]], "relaxed_in": "r²SCAN", "starting_structure": "a calculated one from the Alexandria database"}, "ground_state": {"method": "r²SCAN", "program": "our DFT code", "energy_above_hull_meV_per_atom": 46, "magnetic_order": "none"}, "run_times": {"this_property": ["Our DFT code, r²SCAN single point with Bader charges (11 atoms, 588 k-points): 21 s on 16 vCPUs (Intel Xeon)."]}}